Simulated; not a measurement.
{"formula": "La2Rh2Sn", "space_group": "C2/c", "property": "optical response and colour of a metal", "method": {"name": "r²SCAN", "program": "dft", "known_error": "In our tests on 21 metals, its reflectance near 633 nm missed the measured one by 4 percentage points in the median, but by 19 to 28 in copper, TiN and AuAl₂, and in an earlier test by 38 in VN."}, "notes": ["The spectrum is that of independent particles, without local fields or spin–orbit coupling. The free electrons' damping isn't calculated, but taken as 0.1 eV. The transitions between bands are smeared by 0.1 eV, and their lifetimes, which would smooth peaks and dips, are left out.", "A reflectance is a flat surface's at normal incidence, and the colour is that of its mirror reflection in daylight. They and ε are means over polarisations. The film is free-standing and has that mean ε, and the sunlight is AM1.5G. The sphere is far smaller than the wavelength, and a value for a range is a mean over photon energy. The dip is the lowest clear local minimum from 390 to 750 nm, and its place is only rough.", "r²SCAN misplaces the f levels of La, so the transitions from or to them are unreliable.", "The lowest plasmon is taken as the first energy at which ε₁ rises through zero with an ε₂ under 2, or under 5 if that zero is sharp. The strongest peak of energy loss can lie far higher. Over 8 eV ε₁ often grazes zero, so the plasmon can be many eV wide, and another zero could have counted. Its energy hasn't been tested against measurement."], "values": {"unscreened_plasma_energy_of_free_electrons_eV": 2.53, "least_unscreened_plasma_energy_over_polarisations_eV": 2.36, "polarisation_of_plasmon_and_onset": "in the direction in which the crystal conducts best", "lowest_plasmon_eV": 11.81, "interband_onset_eV": null, "reflectance_percent": {"450 nm": 49, "550 nm": 49, "633 nm": 52, "650 nm": 52}, "permittivity_at_633_nm": {"ε1": 2.8, "ε2": 20}, "dip_in_reflectance": {"wavelength_nm": 460, "reflectance_percent": 48}, "interband_ε2": {"0.5 eV": 53, "0.75 eV": 38, "1 eV": 32, "1.25 eV": 24, "1.5 eV": 23, "2 eV": 19, "3 eV": 18, "5 eV": 7.6}, "colour_CIELAB": {"L*": 76, "a*": 1, "b*": 0, "C*": 1}, "sunlight_absorbed_by_an_opaque_piece_percent": 46, "daylight_through_a_10_nm_film_percent": 24, "width_of_hyperbolic_range_eV": 0.0, "absorption_of_a_small_sphere_in_water_um2_per_um3": {"400 to 700 nm": 13, "700 to 1350 nm": 5.1}, "mean_interband_ε2_from_800_to_2500_nm": 32}, "structure": {"cell": {"a": 10.322, "b": 5.704, "c": 8.272, "beta": 105.18}, "sites": [["La", "8f", 0.1471, 0.1633, 0.1484], ["Rh", "8f", 0.1362, 0.366, 0.5014], ["Sn", "4e", 0, 0.6557, 0.25]], "relaxed_in": "r²SCAN", "starting_structure": "a calculated one from the Alexandria database"}, "ground_state": {"method": "r²SCAN", "program": "dft", "energy_above_hull_meV_per_atom": 6, "magnetic_order": "none"}, "notes_on_the_results": {"notes": ["The free electrons' plasma energy is 2.53 eV (2.8 at 3° from c, 2.4 along b and 2.4 nearly perpendicular to the bc plane). The plasmon is given for light polarised in the direction in which the crystal conducts best. That polarisation's ε₁ first rises through zero at 1.94 eV, but with an ε₂ of 17 that is too damped to count as a plasmon. The lowest zero that is sharp, or has little loss, is the plasmon at 11.81 eV.", "For light polarised in the direction in which the crystal conducts best, the ε₂ of the transitions between bands is already over 1 at 0.3 eV, the lowest energy that is looked at, so no onset is given. A clear window, in which it stays under 1 just above the plasmon, is looked for only where the plasmon lies under 5 eV.", "At 633 nm, by axis, ε is −0.37 + 18i at 19° from c, 3.2 + 23i at 34° from a and 5.5 + 19i along b. Depending on the polarisation, the reflectance runs from 49 to 54%, a contrast of 5 points.", "The absorption of a small sphere of it in water has no strong, clear peak between 0.5 and 5 eV, but rises to 70 μm² per μm³ by 5 eV. The sphere's plasmon needs ε₁ near −3.5 and a small ε₂.", "From 0.50 eV to 2.09 eV, ε₁ is negative for one polarisation and positive for another, and that is the widest of several such stretches. But to count as hyperbolic it has to be larger in size than ε₂ in both, and no such range is 0.05 eV wide. Within that stretch it comes nearest at 0.69 eV, where ε is −14 + 48i nearly perpendicular to the ab plane and 9.4 + 32i along b."]}, "run_times": {"this_property": ["r²SCAN single point with independent-particle optics (10 atoms, 240 k-points, 206 bands, k·p interpolation between the k-points): 3.9 min on 4 vCPUs (AMD EPYC)."]}}